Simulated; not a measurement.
{"formula": "GaGeSb", "space_group": "P-3m1", "property": "Mössbauer parameters", "of": {"nucleus": "121Sb"}, "method": {"name": "r²SCAN+rVV10", "program": "dft", "known_error": "In our tests its isomer shifts missed 16 measured ones by 0.5 mm/s on average, and its quadrupole couplings missed 83 measured ones of various elements, three of them Sb's, by 10% in the median."}, "notes": ["The parameters are for atoms at rest. Velocities are for the γ ray of 37.13 keV. The coupling is eQVzz, for the ground level's tabulated quadrupole moment Q of −543 mb (Stone, IAEA, INDC(NDS)-0833, 2021).", "The isomer shift is against InSb, from the density at the nucleus by a straight line that is fitted to the measured shifts of 16 sites. In our tests that line put InSb itself at +0.47 mm/s, and not at zero. How well it ranks similar crystals hasn't been tested.", "Spin–orbit coupling is left out, which can move the gradients at and beside Sb. In our tests it moved some heavy elements' by next to nothing, and Bi's in Bi₂Se₃ by over half."], "structure": {"cell": {"a": 4.217, "c": 10.378}, "sites": [["Ga", "2c", 0, 0, 0.1177], ["Ge", "2d", "1/3", "2/3", 0.465], ["Sb", "2d", "1/3", "2/3", 0.2107]], "relaxed_in": "r²SCAN+rVV10", "starting_structure": "a calculated one from the Alexandria database"}, "values": {"sites": {"Sb": {"isomer_shift_mm_per_s": 0.63, "quadrupole_coupling_mm_per_s": -8.24, "Vzz_1e21_V_per_m2": 18.8, "asymmetry": 0, "Vzz_axis": "along c (towards a neighbouring Ge)"}}}, "ground_state": {"method": "r²SCAN+rVV10", "program": "dft", "energy_above_hull_meV_per_atom": 83, "magnetic_order": "none"}, "notes_on_the_results": {"notes": ["By Löwdin's projections, Sb's valence shell holds 1.42 s and 3.30 p electrons, of which the p orbital along the axis of Vzz holds 0.98 electrons, and the two across it 1.16 each on average. These counts move charge from anions to cations, so they compare only between sites with like neighbours, and to about 0.03 electron. In our tests an imbalance of under 0.2 electron followed the gradient poorly. In a few test crystals an s electron was worth about −19 mm/s of shift, and a p electron +1."]}, "run_times": {"this_property": ["r²SCAN+rVV10 single point with electric field gradients, 2 runs (6 atoms): 7 s (1,125 k-points) and 12 s (2,888 k-points) on 16 vCPUs (AMD EPYC).", "r²SCAN+rVV10 single point (6 atoms, 576 k-points): 15 s on 4 vCPUs (AMD EPYC).", "Together these used 6.1 vCPU-minutes."]}}